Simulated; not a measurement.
{"formula": "CrRh6Ga5", "space_group": "Cmmm", "property": "altermagnetism and spin splitting", "method": {"name": "r²SCAN", "program": "dft", "known_error": "Its classing of a given order agreed with a second analysis for all 137 antiferromagnets in our tests, so it is as sure as the calculated order and structure."}, "notes": ["The remaining notes are on the crystal's structure and ground state.", "r²SCAN can give a metal moments that are too large, or that the real one lacks, and can choose the wrong order."], "structure": {"cell": {"a": 4.254, "b": 12.76, "c": 6.003}, "sites": [["Cr", "2a", 0, 0, 0], ["Rh", "4l", 0, 0.5, 0.2572], ["Rh", "8n", 0, 0.1696, 0.2518], ["Ga", "2d", 0, 0, 0.5], ["Ga", "4i", 0, 0.3387, 0], ["Ga", "4j", 0, 0.334, 0.5]], "relaxed_in": "r²SCAN", "starting_structure": "a calculated one from the Alexandria database"}, "values": {"is_altermagnet": false, "largest_spin_moment_within_a_sphere_μB": 3.17}, "ground_state": {"method": "r²SCAN", "program": "dft", "energy_above_hull_meV_per_atom": 0, "magnetic_order": "antiferromagnetic"}, "notes_on_the_results": {"notes": ["In the calculated order, spins are parallel out to 4.25 Å, and opposed in all of the Cr–Cr pairs at 6.00 Å and in none at 6.73 Å. The real crystal's pattern can be another.", "It isn't an altermagnet, since a translation takes one spin's atoms to the other's, which makes the two spins' bands the same at every k-point. None of the orders that were searched is one."]}}